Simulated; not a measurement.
{"formula": "PdRhTeO6", "space_group": "P-31c", "property": "Bader charges", "method": {"name": "r²SCAN, with Bader's analysis of the density", "program": "our DFT code", "known_error": "In our tests on over 100 crystals, our DFT code's and VASP's mean charges of an element differed by 0.01 e in the median, and by about 0.3 e at most, in perchlorates, where our DFT code's match a calculation with all the electrons."}, "notes": ["A Bader charge is not an oxidation state: in a salt it's usually smaller, and in an alloy it also counts how the atoms share the space.", "Our own script averages the atoms' charges, and gives any maximum of the density on a bond between two like atoms of a non-metal or metalloid to those atoms.", "Electrons between the atoms, as in an electride, count as an atom's unless the density has a maximum there.", "The values leave out spin–orbit coupling.", "The remaining notes are on the crystal's structure and ground state.", "Without a U, r²SCAN can turn an insulating oxide or halide with moments into a metal.", "r²SCAN can give a metal moments that are too large, or that the real one lacks, and can choose the wrong order."], "caution": "The crystal's structure or ground state is in some doubt; see the notes after the results.", "structure": {"cell": {"a": 5.134, "c": 8.926}, "sites": [["Pd", "2b", 0, 0, 0], ["Rh", "2c", "1/3", "2/3", 0.25], ["Te", "2d", "2/3", "1/3", 0.25], ["O", "12i", 0.0071, 0.3586, 0.6299]], "relaxed_in": "r²SCAN", "starting_structure": "a calculated one from the Alexandria database"}, "values": {"mean_charges_e": {"Pd": 1.33, "Rh": 1.52, "Te": 3.31, "O": -1.03}, "mean_basin_volumes_Å3": {"Pd": 13.4, "Rh": 11.1, "Te": 8.9, "O": 11.4}}, "ground_state": {"method": "r²SCAN", "program": "our DFT code", "energy_above_hull_meV_per_atom": 53, "magnetic_order": "antiferromagnetic"}, "notes_on_the_results": {"notes": ["The remaining notes are on the crystal's structure and ground state.", "In its magnetic order, a distortion strains the crystal by up to 2.8% and shifts atoms by up to 0.05 Å, which is averaged out in the structure that is given."]}, "run_times": {"this_property": ["Our DFT code, r²SCAN single point with Bader charges (36 atoms, 300 k-points, spin-polarised): 4.3 min on 16 vCPUs (Intel Xeon)."]}}